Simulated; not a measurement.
{"formula": "Ru5Si3", "space_group": "Pbam", "property": "dilute substitutional solute", "of": {"solute": "Se"}, "method": {"name": "r²SCAN supercell, relaxed in a fixed cell and corrected for its strain", "program": "dft", "known_error": "In pure non-magnetic metals, plain r²SCAN missed 22 measured heats of solution by 0.13 eV on average and up to 0.5, 32 changes of volume by 0.6 Å³ and up to 3.8, with transition metals' the worst, and 18 bindings with a vacancy by 0.07 eV and up to 0.2, and all three heats at saturation were 0.3 to 0.7 eV too high; no compound was checked."}, "notes": ["One atom of Se took the place of one of Si or Ru in a supercell of 64 atoms that repeats every 9.6 Å, and the atoms were relaxed in the fixed cell. Each of five unlike sites was calculated.", "An element's sites are numbered in the order in which the structure lists them."], "caution": "The crystal's structure or ground state is in some doubt; see the notes after the results.", "structure": {"cell": {"a": 5.234, "b": 9.784, "c": 4.018}, "sites": [["Ru", "2a", 0, 0, 0], ["Ru", "4g", 0.1579, 0.2731, 0], ["Ru", "4h", 0.1654, 0.6094, 0.5], ["Si", "2c", 0, 0.5, 0], ["Si", "4h", 0.1302, 0.8636, 0.5]], "relaxed_in": "r²SCAN", "starting_structure": "a calculated one from the Materials Project"}, "values": {"replaces": "Si", "site": ["Si", "2c", 0, 0.5, 0], "heat_of_solution_from_its_element_eV": 0.4, "chemical_potential_of_the_replaced_atom_for_that_heat_from_its_element_eV": -1.32, "heat_of_solution_at_saturation_eV": 1.19, "change_of_volume_Å3_per_solute_atom": 4.0}, "ground_state": {"method": "r²SCAN", "program": "dft", "energy_above_hull_meV_per_atom": 38, "magnetic_order": "none"}, "notes_on_the_results": {"notes": ["Its heat of solution on Si1 is 0.40 eV, counted from trigonal Se (space group P3_121). By these energies the host lies above a mixture of other phases, and so can't grow in equilibrium. The conditions that those would set stand in for its growth, with a chemical potential, counted from the element at 0 K, of −1.32 eV for Si. The heat would be 0.72 eV on Si2, 1.73 eV on Ru2, 1.78 eV on Ru3 and 2.44 eV on Ru1. At saturation the heat on Si1 is 1.19 eV, with chemical potentials, counted from the elements at 0 K, of −0.79 eV for Se and −1.32 eV for Si, in equilibrium with elemental Ru, solid RuSi from the Materials Project and solid RuSe₂ from the Materials Project. The higher the heat at saturation, the less dissolves. The host lies 38 meV per atom above its competing phases of other formulas, and is taken as level with them for the chemical potentials, which is a convention: setting them by the host and some of those phases could move a heat by many times that much.", "With the Se on Si1, relaxing moves the nearest atoms: 8 Ru by 0.02 Å outwards on average. The Se stays on the site, and as nearest neighbours has 8 Ru at 2.38 to 2.67 Å. By the cell's stress and the host's bulk modulus, each atom of Se would swell the crystal by 4.0 Å³, or 31% of a mean atom's volume. For the fixed cell's strain, 0.01 eV has been taken off its energy there. This state has no moments, and no run started with one on the solute.", "On Si2 the Se would change the volume by +4.0 Å³, and has 10 Ru at 2.39 to 2.93 Å. On Ru2 it would change the volume by +4.9 Å³, and has 5 Ru at 2.45 to 2.65 Å and 5 Si at 2.75 to 2.88 Å. On Ru3 it would change the volume by +6.2 Å³, and has 7 Ru at 2.58 to 3.03 Å and 6 Si at 2.59 to 3.20 Å. On Ru1 it would change the volume by +8.9 Å³, and has 8 Ru at 2.48 to 3.24 Å and 6 Si at 2.62 to 2.96 Å.", "No site between the atoms was calculated. Each cell was relaxed again after the Se had been pushed 0.3 Å off its place, so that no symmetry could hold it. That lowered the cell's energy by 0.14 eV for the lone Se on Ru1, and the results above are for that form. A lower form may still have been missed. Zero-point motion and the entropy of vibrations are left out.", "The remaining notes are on the crystal's structure and ground state.", "Learned potentials relaxed some other structures of this formula and put them higher, and DFT didn't calculate them, so one may still be lower."]}, "run_times": {"this_property": ["Choice of a supercell: 2 s on 16 vCPUs (AMD EPYC).", "r²SCAN single point (16 atoms, 720 k-points): 15 s on 16 vCPUs (AMD EPYC).", "r²SCAN single point, 14 runs: from 11 s (16 atoms, 720 k-points) to 5.1 min (64 atoms, 180 k-points) on 16 vCPUs (AMD EPYC), summing to 25 min.", "r²SCAN relaxation in a fixed cell, 16 runs (64 atoms, 3×3×3 k-mesh): from 28 s (5 steps) to 1.8 min (7 steps) on 16 vCPUs (AMD EPYC), summing to 17 min.", "Together these used 12 vCPU-hours.", "Its runs, timed or not, include those on the perfect crystal, but not any shared ones behind its elements' energies and its competing phases."]}}